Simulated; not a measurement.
{"layers_of": "CoCp", "formula": "CoC5H5", "series": "Only the coverage changes.", "abbreviations": {"Cp": "cyclopentadienyl, C5H5"}, "face": "CoAl(110)", "about": "Part of a network of reactions for the thermal atomic layer deposition of CoAl on itself. The slab was cut from the crystal at rev-vdW-DF2's lattice (a = 2.839 Å), and is 6.2 Å thick, with its lowest 50% of atoms held and Al and Co outermost. It's the face that NiAl and RhAl have lowest in rev-vdW-DF2, and its surface energy is 5% above that of CoAl's own lowest, (210), at the middle of the film's range of chemical potentials. In rev-vdW-DF2's tests of this slab with Cl, CO and an adatom, a finer k-mesh than the energies' moved an energy of adsorption by up to 0.02 eV (0.8%), a wider cell (where the site was the same) by 0.006 eV (0.3%), and more held layers by 0.04 eV (1.9%), where the percentages are of those energies' mean size. The clean slab has no moment in rev-vdW-DF2, but r²SCAN+rVV10 has a magnetic state that is 41 meV an atom lower, which isn't used.", "method": "Plane-wave PAW DFT in our DFT code. rev-vdW-DF2 made the structures and vibrations, from starts that learned potentials proposed, and r²SCAN+rVV10, optB88-vdW and RPBE are single points on those structures. optB88-vdW is close kin to rev-vdW-DF2, so their agreement shows little. RPBE has no dispersion, so it binds large fragments too weakly, to the slab and to each other. A star marks what is adsorbed. Energies are electronic, with no zero-point energy unless they say so. PET-MAD ran with D3 dispersion. The slab is Al56Co56, with its lowest 56 atoms held, in a cell of 1.60 nm² by 25 Å, with a dipole correction. Its k-mesh is 2×2 shifted for structures and 2×2 shifted for energies, which are extrapolated from a Gaussian smearing of 0.2 eV. Each energy had a search for lower electronic states. rev-vdW-DF2's also tested for a magnet, and the other methods have spin only where it found one. Each layer is the lowest that was found with every copy whole and touching the slab, and with no atom of the slab over about 1.8 Å from its site. It has to repeat with the cell, so an order that doesn't fit is missed. Copies may not come within bonding distance, of about 1.25 single bonds, except by metal, Si or B atoms, or as bare P. Nothing here tests a layer against breaking up, or against a compound of the film. The cell holds only a few copies, and some counts can't pack evenly in it. So where the binding jumps, and by how much, depends on the cell as well as on the ligand. ", "known_errors": ["Against 9 binding energies of H, O and small molecules on Ru, Rh and Ir, derived from measurements, the mean absolute error was 0.33 eV (29% of the mean size) in rev-vdW-DF2, 0.49 (43%) in r²SCAN+rVV10, 0.33 (29%) in optB88-vdW and 0.29 (25%) in RPBE. In rev-vdW-DF2, all of them were too strong. RPBE's error is mostly that of NH₃ and two alkanes, which it binds too weakly or not at all. In rev-vdW-DF2, 7 differences between them of over 0.2 eV (0.61 on average) were 25% off, and 100% had the right sign. So rev-vdW-DF2 missed our pass mark (0.2 eV and 25%, with differences under 50% off and 85% right in sign). Trends between faces are barely tested. No measured case had a halogen, a precursor or a large ligand, or was on Mo or a compound.", "Against the 7 densest layers seen in vacuum on Ru and Rh, the mean absolute error was 0.10 of a layer (17% of the mean size) in rev-vdW-DF2, 0.14 (23%) in r²SCAN+rVV10, 0.10 (17%) in optB88-vdW and 0.08 (14%) in RPBE. Ours end where one more molecule binds by under 30 kT, partly at assumed temperatures, and Cl's and Br's were 56% and 31% too dense in rev-vdW-DF2, though slow sticking may limit the measured ones. Against 2 measured falls of binding with coverage on Ru, the mean absolute error was 0.18 eV (41% of the mean size) in rev-vdW-DF2, 0.15 (34%) in r²SCAN+rVV10, 0.18 (40%) in optB88-vdW and 0.07 (16%) in RPBE. So rev-vdW-DF2 met our pass mark (20% in the layers, and 0.2 eV and 50% in the falls). No measured case was of a large ligand, or on Mo or a compound.", "For 42 random fragments and faces, a search twice as long from another seed differed by 0.010 eV a copy on average over 216 counts (4% of their mean change with coverage), and 0.24 at worst, where no atom of the slab had moved by over 0.8 Å. Where one had, it was 0.037 eV a copy on average over 69 counts (11% of their mean change with coverage), and 0.23 at worst.", "In 54 random cases with no spin in the narrower cells, VASP's r²SCAN+rVV10 gave the changes in a copy's mean energy with coverage within 0.011 eV of this program's on average (2.4% of their mean size), and 0.05 eV at worst."], "search": "At each count the learned potential PET-MAD began 80 to 96 relaxations, of ordered and random arrangements and of changes to the lowest. Another learned potential also ranked the lowest, with short anneals. DFT relaxed up to 4 of each count, and a lower one may exist.", "reaction": "Co(solid) + 5 CH4(g) → Co(Cp)* + 7.5 H2(g)", "how_to_read": "A further copy's energy is the mean for those added since the row before. Structures have z from the clean slab's highest atom, and leave out H. Distances between copies leave out H.", "clean_face_in_rev-vdW-DF2": {"sides_Å": [[13.91, 0.0], [-4.64, 11.47]], "repeats_of_its_smallest_cell": 14, "work_function_eV": 5.01, "highest_atoms_Å": "Al 6.95 9.83 -2.12; Al 9.27 6.56 -2.12; Al 11.59 3.28 -2.12; Al 4.64 8.19 -2.12; Al 6.95 4.92 -2.12; Al 9.27 1.64 -2.12; Al 0.00 9.83 -2.12; Al 2.32 6.56 -2.12; Al 4.64 3.28 -2.12; Al 2.32 11.47 -2.12; Al -2.32 8.19 -2.12; Al 0.00 4.92 -2.12; Al 2.32 1.64 -2.12; Al 9.27 11.47 -2.12; Co 6.95 7.38 -2.14; Co 9.27 4.10 -2.14; Co 11.59 0.82 -2.14; Co 4.64 5.74 -2.14; Co 6.95 2.46 -2.14; Co 4.64 10.65 -2.14; Co 0.00 7.37 -2.14; Co 2.32 4.10 -2.14; Co 4.64 0.82 -2.14; Co 2.32 9.01 -2.14; Co 11.59 5.74 -2.14; Co 0.00 2.46 -2.14; Co -2.32 10.65 -2.14; Co 9.27 9.01 -2.14; Al 8.11 8.19 0.00; Al 10.43 4.92 0.00; Al 12.75 1.64 0.00; Al 5.79 6.56 0.00; Al 8.11 3.28 0.00; Al 10.43 0.00 0.00; Al 1.16 8.19 0.00; Al 3.48 4.92 0.00; Al 5.79 1.64 0.00; Al 3.48 9.83 0.00; Al -1.16 6.56 0.00; Al 1.16 3.28 0.00; Al 3.48 0.00 0.00; Al -3.48 9.83 0.00; Co 5.79 9.01 -0.19; Co 8.11 5.74 -0.19; Co 10.43 2.46 -0.19; Co 3.48 7.37 -0.19; Co 5.79 4.10 -0.19; Co 8.11 0.82 -0.19; Co -1.16 9.01 -0.19; Co 1.16 5.74 -0.19; Co 3.48 2.46 -0.19; Co 1.16 10.65 -0.19; Co 10.43 7.38 -0.19; Co -1.16 4.10 -0.19; Co 1.16 0.82 -0.19; Co 8.11 10.65 -0.19"}, "layers": [{"copies": 1, "per_nm²": 0.6, "each_further_copy_eV": {"rev-vdW-DF2": 4.87, "optB88-vdW": 4.85, "RPBE": 5.91, "range": "1.06 eV, 20% of their mean size (0.02 eV without RPBE)", "signs": "agree"}, "in_rev-vdW-DF2": {"copies_by_their_bonds": {"Co to 2 Al and 2 Co": 1}, "bonds_to_the_slab_Å": {"Co–Al": "2.58", "Co–Co": "2.26 to 2.30"}, "mean_bader_charge_e": -0.3, "work_function_eV": 4.56, "moment_of_the_cell_μB": 0.19, "largest_move_of_a_slab_atom_Å": 0.07, "structure_Å": "Co 6.92 4.89 1.62; C 6.60 3.75 3.33; C 7.95 4.24 3.29; C 7.92 5.67 3.28; C 6.54 6.06 3.28; C 5.73 4.88 3.32"}}, {"copies": 2, "per_nm²": 1.3, "each_further_copy_eV": {"rev-vdW-DF2": 4.92, "optB88-vdW": 4.88, "RPBE": 6.16, "range": "1.28 eV, 24% of their mean size (0.04 eV without RPBE)", "signs": "agree"}, "mean_of_all_copies_eV": {"rev-vdW-DF2": 4.89, "optB88-vdW": 4.87, "RPBE": 6.04}, "in_rev-vdW-DF2": {"copies_by_their_bonds": {"Co to 2 Al and 2 Co": 2}, "bonds_to_the_slab_Å": {"Co–Al": "2.58", "Co–Co": "2.26 to 2.30"}, "to_the_nearest_other_copy_Å": "4.78", "mean_bader_charge_e": -0.34, "work_function_eV": 4.32, "moment_of_the_cell_μB": 0.15, "largest_move_of_a_slab_atom_Å": 0.08, "structure_Å": "Co 2.29 6.53 1.62; C 1.10 6.55 3.33; C 1.97 7.70 3.30; C 3.32 7.23 3.30; C 3.29 5.81 3.29; C 1.91 5.38 3.32; Co 9.25 6.54 1.62; C 8.06 6.53 3.33; C 8.89 7.70 3.30; C 10.26 7.29 3.29; C 10.28 5.86 3.29; C 8.92 5.39 3.32"}}, {"copies": 3, "per_nm²": 1.9, "each_further_copy_eV": {"rev-vdW-DF2": 4.98, "optB88-vdW": 4.89, "RPBE": 6.25, "range": "1.36 eV, 25% of their mean size (0.09 eV without RPBE)", "signs": "agree"}, "mean_of_all_copies_eV": {"rev-vdW-DF2": 4.92, "optB88-vdW": 4.87, "RPBE": 6.11}, "in_rev-vdW-DF2": {"copies_by_their_bonds": {"Co to 2 Al and 2 Co": 3}, "bonds_to_the_slab_Å": {"Co–Al": "2.51 to 2.62", "Co–Co": "2.27 to 2.29"}, "to_the_nearest_other_copy_Å": "3.57 to 4.51", "mean_bader_charge_e": -0.41, "work_function_eV": 4.27, "moment_of_the_cell_μB": 6.06, "largest_move_of_a_slab_atom_Å": 0.1, "structure_Å": "Co 6.91 5.03 1.62; C 6.47 4.19 3.52; C 7.85 4.56 3.46; C 7.92 5.97 3.23; C 6.58 6.47 3.16; C 5.69 5.36 3.33; Co 9.28 11.48 1.63; C 10.48 11.71 3.31; C 9.88 10.41 3.30; C 8.46 10.57 3.32; C 8.18 11.97 3.32; C 9.43 12.67 3.32; Co 7.00 -0.10 1.62; C 8.21 -0.45 3.33; C 7.27 -1.52 3.18; C 5.96 -0.97 3.25; C 6.08 0.44 3.44; C 7.47 0.76 3.49"}}, {"copies": 4, "per_nm²": 2.5, "each_further_copy_eV": {"rev-vdW-DF2": 5.0, "optB88-vdW": 4.9, "RPBE": 6.36, "range": "1.46 eV, 27% of their mean size (0.10 eV without RPBE)", "signs": "agree"}, "mean_of_all_copies_eV": {"rev-vdW-DF2": 4.94, "optB88-vdW": 4.88, "RPBE": 6.17}, "in_rev-vdW-DF2": {"copies_by_their_bonds": {"Co to 2 Al and 2 Co": 4}, "bonds_to_the_slab_Å": {"Co–Al": "2.51 to 2.63", "Co–Co": "2.28 to 2.29"}, "to_the_nearest_other_copy_Å": "3.55", "mean_bader_charge_e": -0.44, "work_function_eV": 4.26, "moment_of_the_cell_μB": 12.16, "largest_move_of_a_slab_atom_Å": 0.1, "structure_Å": "Co 6.90 5.02 1.63; C 6.43 4.14 3.49; C 7.81 4.51 3.46; C 7.89 5.92 3.27; C 6.55 6.43 3.18; C 5.65 5.33 3.31; Co 9.32 11.36 1.63; C 10.57 11.03 3.32; C 9.67 9.93 3.16; C 8.33 10.43 3.26; C 8.41 11.84 3.47; C 9.79 12.21 3.51; Co -0.05 5.02 1.63; C 0.94 5.93 3.27; C 0.87 4.51 3.46; C -0.51 4.14 3.49; C -1.29 5.31 3.32; C -0.40 6.42 3.18; Co 7.01 -0.11 1.63; C 8.25 -0.43 3.32; C 7.37 -1.54 3.16; C 6.03 -1.05 3.26; C 6.08 0.36 3.47; C 7.46 0.74 3.51"}}, {"copies": 5, "per_nm²": 3.1, "each_further_copy_eV": {"rev-vdW-DF2": 5.69, "optB88-vdW": 5.58, "RPBE": 7.84, "range": "2.26 eV, 35% of their mean size (0.11 eV without RPBE)", "signs": "agree"}, "mean_of_all_copies_eV": {"rev-vdW-DF2": 5.09, "optB88-vdW": 5.02, "RPBE": 6.5}, "in_rev-vdW-DF2": {"copies_by_their_bonds": {"Co to 2 Al and 2 Co": 5}, "bonds_to_the_slab_Å": {"Co–Al": "2.45 to 2.77", "Co–Co": "2.25 to 2.36"}, "to_the_nearest_other_copy_Å": "3.22 to 3.37", "mean_bader_charge_e": -0.46, "work_function_eV": 4.29, "moment_of_the_cell_μB": 16.17, "largest_move_of_a_slab_atom_Å": 0.11, "structure_Å": "Co -2.22 8.03 1.64; C -3.41 7.14 3.18; C -2.24 6.34 3.01; C -1.10 7.16 3.30; C -1.57 8.45 3.68; C -2.99 8.44 3.60; Co 2.17 1.88 1.65; C 1.79 1.15 3.65; C 2.92 2.02 3.69; C 2.51 3.31 3.25; C 1.12 3.25 2.96; C 0.67 1.92 3.20; Co 6.99 9.93 1.58; C 7.64 9.23 3.47; C 8.11 10.57 3.27; C 6.97 11.41 3.11; C 5.81 10.59 3.18; C 6.22 9.24 3.42; Co 7.03 4.93 1.62; C 7.10 5.72 3.62; C 5.80 5.21 3.34; C 5.94 3.82 3.03; C 7.33 3.49 3.13; C 8.04 4.66 3.49; Co 2.20 11.32 1.68; C 1.32 9.78 2.93; C 2.65 10.02 3.37; C 2.73 11.38 3.80; C 1.45 11.97 3.62; C 0.58 10.99 3.07"}}, {"copies": 6, "per_nm²": 3.8, "each_further_copy_eV": {"rev-vdW-DF2": 6.51, "optB88-vdW": 6.62, "RPBE": 8.88, "range": "2.37 eV, 32% of their mean size (0.11 eV without RPBE)", "signs": "agree"}, "mean_of_all_copies_eV": {"rev-vdW-DF2": 5.33, "optB88-vdW": 5.28, "RPBE": 6.9}, "in_rev-vdW-DF2": {"copies_by_their_bonds": {"Co to 2 Al and 2 Co": 5, "C to 1 Al and 2 Co; C to 1 Co; Co to 2 Al and 1 Co; H to 1 Co": 1}, "bonds_to_the_slab_Å": {"Co–Al": "2.35 to 2.94", "Co–Co": "2.27 to 2.56", "C–Al": "2.46", "C–Co": "2.01 to 2.27", "H–Co": "1.64"}, "to_the_nearest_other_copy_Å": "2.32 to 3.20", "contacts_of_bonding_length_between_copies": {"Co–Co": 2}, "mean_bader_charge_e": -0.46, "work_function_eV": 4.06, "moment_of_the_cell_μB": 15.37, "largest_move_of_a_slab_atom_Å": 0.22, "structure_Å": "Co 7.16 4.74 1.69; C 7.92 5.16 3.71; C 6.50 5.04 3.76; C 6.16 3.72 3.33; C 7.37 3.03 3.02; C 8.46 3.92 3.25; Co 6.82 9.84 1.67; C 6.89 8.71 3.51; C 7.46 9.98 3.76; C 6.48 10.98 3.50; C 5.28 10.32 3.12; C 5.53 8.91 3.12; Co 1.89 1.69 1.83; C 1.73 0.10 3.23; C 2.29 1.21 3.93; C 1.35 2.27 3.90; C 0.20 1.83 3.17; C 0.44 0.48 2.77; Co 0.12 9.74 1.86; C -0.01 10.43 3.94; C 0.59 11.42 3.13; C 1.80 10.87 2.61; C 1.92 9.53 3.09; C 0.80 9.26 3.91; Co -1.96 8.06 1.85; C -3.54 8.07 3.27; C -3.50 6.83 2.57; C -2.26 6.18 2.88; C -1.54 7.03 3.75; C -2.33 8.20 3.99; Co 2.52 3.93 1.74; C 2.69 5.02 3.38; C 1.35 5.23 2.94; C 1.33 6.31 1.93; C 2.73 6.49 1.53; C 3.54 5.62 2.40"}}, {"copies": 7, "per_nm²": 4.4, "each_further_copy_eV": {"rev-vdW-DF2": 7.17, "optB88-vdW": 7.11, "RPBE": 9.4, "range": "2.29 eV, 29% of their mean size (0.06 eV without RPBE)", "signs": "agree"}, "mean_of_all_copies_eV": {"rev-vdW-DF2": 5.59, "optB88-vdW": 5.55, "RPBE": 7.26}, "in_rev-vdW-DF2": {"copies_by_their_bonds": {"Co to 2 Al and 2 Co": 3, "Co to 2 Al and 1 Co": 1, "C to 1 Al and 2 Co; C to 1 Co (×2); Co to 2 Al and 2 Co; H to 1 Al": 1, "Co to 1 Al and 1 Co": 1, "C to 1 Co; Co to 2 Al and 1 Co; H to 1 Co": 1}, "bonds_to_the_slab_Å": {"Co–Al": "2.28 to 2.91", "Co–Co": "2.27 to 2.78", "C–Al": "2.20", "C–Co": "2.02 to 2.36", "H–Al": "2.01", "H–Co": "1.67"}, "to_the_nearest_other_copy_Å": "2.30 to 3.20", "contacts_of_bonding_length_between_copies": {"Co–Co": 3}, "mean_bader_charge_e": -0.53, "work_function_eV": 4.0, "moment_of_the_cell_μB": 8.57, "largest_move_of_a_slab_atom_Å": 0.18, "structure_Å": "Co 11.66 0.70 1.78; C 10.42 1.05 3.41; C 10.89 2.29 2.85; C 12.31 2.30 2.94; C 12.73 1.07 3.55; C 11.55 0.31 3.84; Co 4.43 10.70 1.70; C 4.72 9.47 3.18; C 5.70 9.00 2.24; C 5.13 7.79 1.55; C 3.68 7.79 1.85; C 3.47 8.96 2.71; Co 7.21 4.97 1.74; C 6.51 5.85 3.69; C 6.84 4.49 3.88; C 8.22 4.33 3.58; C 8.73 5.59 3.18; C 7.67 6.54 3.25; Co 6.75 0.04 1.89; C 5.62 -0.61 3.60; C 4.93 0.42 2.92; C 5.79 1.57 2.88; C 6.99 1.24 3.57; C 6.89 -0.10 4.01; Co -0.11 5.93 1.97; C -0.25 5.90 4.07; C 0.35 7.11 3.60; C -0.62 7.80 2.80; C -1.79 6.99 2.75; C -1.55 5.81 3.51; Co 1.65 4.46 1.85; C 2.63 4.49 3.71; C 3.55 4.19 2.67; C 3.12 2.97 2.02; C 1.92 2.55 2.69; C 1.63 3.47 3.73; Co -4.55 11.23 1.75; C -3.81 10.55 5.24; C -2.85 11.04 4.35; C -3.03 10.38 3.08; C -4.12 9.45 3.25; C -4.60 9.58 4.56"}}, {"copies": 8, "per_nm²": 5.0, "each_further_copy_eV": {"rev-vdW-DF2": 8.61, "optB88-vdW": 8.45, "RPBE": 10.24, "range": "1.79 eV, 20% of their mean size (0.16 eV without RPBE)", "signs": "agree"}, "mean_of_all_copies_eV": {"rev-vdW-DF2": 5.97, "optB88-vdW": 5.91, "RPBE": 7.63}, "in_rev-vdW-DF2": {"copies_by_their_bonds": {"Co to 2 Al and 2 Co": 6, "C to 1 Al and 1 Co; C to 1 Co (×2); Co to 2 Al and 1 Co; H to 1 Al": 1, "C to 1 Al and 2 Co; C to 1 Co (×2); Co to 2 Al and 2 Co": 1}, "bonds_to_the_slab_Å": {"Co–Al": "2.35 to 2.92", "Co–Co": "2.27 to 2.81", "C–Al": "2.13 to 2.19", "C–Co": "2.02 to 2.27", "H–Al": "1.99"}, "to_the_nearest_other_copy_Å": "2.09 to 2.97", "contacts_of_bonding_length_between_copies": {"C–Co": 2, "Co–Co": 5}, "mean_bader_charge_e": -0.55, "work_function_eV": 4.3, "moment_of_the_cell_μB": 18.15, "largest_move_of_a_slab_atom_Å": 0.21, "structure_Å": "Co 6.99 4.71 1.93; C 7.06 6.16 3.72; C 7.05 4.86 4.29; C 8.14 4.12 3.80; C 8.86 4.97 2.92; C 8.19 6.24 2.86; Co 0.11 4.86 1.65; C -0.34 5.41 3.60; C 0.13 4.36 4.48; C 1.21 4.84 5.21; C 1.45 6.20 4.84; C 0.51 6.57 3.88; Co 13.86 0.10 1.62; C 14.03 -1.04 5.28; C 13.90 -0.89 3.93; C 14.94 0.05 3.43; C 15.63 0.48 4.67; C 15.10 -0.19 5.74; Co 6.97 -0.34 1.77; C 5.64 -1.27 4.61; C 5.57 -0.35 3.53; C 6.62 0.62 3.72; C 7.31 0.26 4.92; C 6.71 -0.89 5.45; Co -2.51 10.60 1.90; C -2.10 9.19 3.30; C -1.14 8.97 2.23; C -1.55 7.73 1.54; C -2.90 7.40 2.03; C -3.17 8.28 3.11; Co 4.62 3.62 1.79; C 4.64 3.18 3.87; C 3.80 2.28 3.19; C 2.75 3.01 2.58; C 2.97 4.40 2.85; C 4.14 4.50 3.65; Co 4.65 10.71 1.74; C 4.79 9.38 3.15; C 5.71 8.76 2.23; C 4.98 7.62 1.58; C 3.53 7.83 1.86; C 3.47 9.08 2.68; Co 11.55 0.80 1.78; C 11.10 0.45 3.85; C 9.95 0.85 3.09; C 10.23 2.16 2.56; C 11.54 2.54 2.97; C 12.07 1.48 3.77"}}], "denser_layers": "With 9 copies PET-MAD's relaxations left no such layer: a copy broke up (31 starts); a copy rose out of contact with the slab (1 start). DFT didn't try that count. Beyond 7 in the cell further copies bind over 3.5 eV more weakly than a lone one in rev-vdW-DF2, so those rows are forced packings. A real layer may saturate well before that.", "whether_the_methods_agree_on_further_copies": {"margin_eV": 0.05, "on_each_member's_sign": {"agree": 8, "disagree": 0}, "on_each_pair's_order": {"agree": 22, "disagree": 0, "too_close_to_tell": 6}}, "doubts": ["Some of these results are doubtful; see the notes after them."], "notes_on_the_results": {"doubts": ["The layer of 1 has a moment, but r²SCAN+rVV10 would make the whole slab a magnet. So that method ran without spin, and its energy includes rev-vdW-DF2's change with spin, of -0.01 eV.", "The layer of 2 has a moment, but r²SCAN+rVV10 would make the whole slab a magnet. So that method ran without spin, and its energy includes rev-vdW-DF2's change with spin, of -0.02 eV.", "The layer of 2 had the program's warning on its electronic state: unconfirmed state.", "The layer of 3 has a moment, but r²SCAN+rVV10 would make the whole slab a magnet. So that method ran without spin, and its energy includes rev-vdW-DF2's change with spin, of -0.14 eV.", "The layer of 3 has a moment in RPBE that differs from rev-vdW-DF2's by over 2 μB, so that energy may include the slab's own magnetism.", "The layer of 3 had the program's warning on its electronic state: unconfirmed state.", "The layer of 4 has a moment, but r²SCAN+rVV10 would make the whole slab a magnet. So that method ran without spin, and its energy includes rev-vdW-DF2's change with spin, of -0.24 eV.", "The layer of 4 has a moment in RPBE that differs from rev-vdW-DF2's by over 2 μB, so that energy may include the slab's own magnetism.", "The layer of 5 has a moment, but r²SCAN+rVV10 would make the whole slab a magnet. So that method ran without spin, and its energy includes rev-vdW-DF2's change with spin, of -0.71 eV.", "The layer of 5 has a moment in RPBE that differs from rev-vdW-DF2's by over 2 μB, so that energy may include the slab's own magnetism.", "The layer of 6 has a moment, but r²SCAN+rVV10 would make the whole slab a magnet. So that method ran without spin, and its energy includes rev-vdW-DF2's change with spin, of -0.90 eV.", "The layer of 6 has a moment in RPBE that differs from rev-vdW-DF2's by over 2 μB, so that energy may include the slab's own magnetism.", "The layer of 6 had the program's warning on its electronic state: unconfirmed state.", "The layer of 7 has a moment, but r²SCAN+rVV10 would make the whole slab a magnet. So that method ran without spin, and its energy includes rev-vdW-DF2's change with spin, of -0.78 eV.", "The layer of 7 had the program's warning on its electronic state: unconfirmed state.", "The layer of 8 has a moment, but r²SCAN+rVV10 would make the whole slab a magnet. So that method ran without spin, and its energy includes rev-vdW-DF2's change with spin, of -1.82 eV.", "The layer of 8 has a moment in RPBE that differs from rev-vdW-DF2's by over 2 μB, so that energy may include the slab's own magnetism.", "The layer of 8 had the program's warning on its electronic state: unconfirmed state.", "The solid metal has r²SCAN+rVV10's own change with spin, which is larger than rev-vdW-DF2's. So no energy against it is given in that method where the surface takes rev-vdW-DF2's."]}, "run_times": ["a search for a fragment's layers with the learned potential PET-MAD (222 atoms): 7,558 s on 16 vCPUs (AMD EPYC).", "anneals by molecular dynamics, and relaxations with a learned potential, and not DFT, 8 runs (123 to 200 atoms): 45 to 110 s each on one shared H100.", "relaxations with a learned potential, and not DFT, 8 runs (123 to 200 atoms): 1 to 2 s each on one shared H100.", "rev-vdW-DF2 relaxation of a slab in our DFT code, 33 runs (112 to 200 atoms): 78 to 3,577 s each on 16 vCPUs (AMD EPYC).", "rev-vdW-DF2 single point on a slab in our DFT code, with a search for lower electronic states, 18 runs (112 to 200 atoms): 39 to 2,063 s each on 16 vCPUs (AMD EPYC).", "r²SCAN+rVV10 single point on a slab in our DFT code, with a search for lower electronic states, 9 runs (112 to 200 atoms): 199 to 310 s each on 16 vCPUs (AMD EPYC).", "optB88-vdW single point on a slab in our DFT code, with a search for lower electronic states, 9 runs (112 to 200 atoms): 59 to 3,530 s each on 16 vCPUs (AMD EPYC, Intel Xeon).", "RPBE single point on a slab in our DFT code, with a search for lower electronic states, 9 runs (112 to 200 atoms): 37 to 1,919 s each on 16 vCPUs (AMD EPYC)."]}